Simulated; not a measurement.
{"formula": "RbBiO2", "space_group": "C2/c", "property": "refractive index and optical absorption", "method": {"name": "r²SCAN by independent particles, moved to HSE06's gap, without excitons, local fields, phonons or spin–orbit coupling", "program": "dft", "known_error": "In our tests on 54 crystals with direct gaps over 1.2 eV, it missed the refractive index measured below the gap by 3% on average, while Abbe numbers were about a quarter too high, and absorption near the edge was often only half the measured."}, "notes": ["If p, d or f levels of Bi form a band edge, spin–orbit coupling mixes them, which can brighten a weak or forbidden transition, though not one that parity forbids, and can shrink the spread between polarisations.", "The onsets share the error of HSE06's gap. In our tests on 150 semiconductors to which it gave 1 to 4 eV, HSE06 missed the measured gap by 0.3 eV on average, and was up to about 1 eV too narrow in ionic ones.", "Coordinates of k are in the reciprocal axes of the conventional cell."], "caution": "Some of these results are doubtful; see the notes after them.", "structure": {"cell": {"a": 8.089, "b": 8.503, "c": 5.982, "beta": 123.83}, "sites": [["Rb", "4e", 0, 0.1345, 0.25], ["Bi", "4e", 0, 0.5971, 0.25], ["O", "8f", 0.1818, 0.4403, 0.2149]], "relaxed_in": "r²SCAN", "starting_structure": "a calculated one from the Materials Project"}, "values": {"refractive_index_at_long_wavelengths": 1.97, "electronic_permittivity": 3.89, "refractive_index_at_589_nm": 2.04, "refractive_index_at_589_nm_by_polarisation": {"along b": 1.96, "nearly perpendicular to the bc plane": 2.01, "at 4° from c": 2.15}, "birefringence_at_long_wavelengths": 0.168, "birefringence_at_589_nm": 0.197, "abbe_number": 18, "onset_of_direct_absorption_at_1_per_μm_eV": 3.74, "onset_above_band_gap_eV": 0.68, "onset_of_direct_absorption_at_10_per_μm_eV": 4.24, "direct_absorption_at_589_nm_per_μm": 0, "efficiency_of_an_ideal_solar_cell_0.5_μm_thick_by_direct_absorption_percent": 1.3}, "ground_state": {"method": "r²SCAN", "program": "dft", "energy_above_hull_meV_per_atom": 0, "magnetic_order": "none"}, "notes_on_the_results": {"notes": ["Every transition is moved up by 0.62 eV, which makes the least direct gap 3.06 eV, as in HSE06. That is also its band gap.", "The transition across r²SCAN's least direct gap, at the zone-boundary point k = (0, 1, 0), is forbidden or nearly so: its Kane energy 2|p|²/m is under 0.01 eV. The first transition at that point whose mean Kane energy is 1 eV or more lies 0.84 eV higher.", "Direct absorption that is under 1 per μm, but can still matter in a thick piece, begins at the least direct gap of 3.06 eV.", "Some polarisation reaches 1 per μm at 3.43 eV, and at 3.84 eV all of them do, a spread of 0.41 eV. The first polarisation lies along b and the last at 26° from a, 90° apart.", "Up to 10 eV, the mean ε₂, smoothed, has peaks of 3.7 at 5.3 eV and 5.4 at 6.1 eV.", "Sunlight (AM1.5G) offers 1.6 mA/cm² above the band gap of 3.06 eV, of which a film 500 nm thick on a mirror, with no reflection at its front, absorbs 0.5. With only the radiative loss of a perfect absorber with that gap, a film's efficiency would be 1.3%.", "Spin–orbit coupling, which is left out, narrows the least direct gap by 0.07 eV, and may move the onsets by as much.", "The remaining notes are on the crystal's structure and ground state.", "Without spin–orbit coupling, a wide gap in r²SCAN of an oxide of Bi is typically within about 10% of the measured edge of absorption."]}, "run_times": {"this_property": ["HSE06 single point with band energies (8 atoms, 60 k-points, bands at 2 k-points): 14 s on 16 vCPUs (AMD EPYC).", "r²SCAN single point with independent-particle optics, 2 runs (8 atoms, 100 k-points): 10 s (1 k-point for the optics, 14 empty bands) and 3.0 min (33 empty bands) on 4 vCPUs (AMD EPYC).", "Together these used 16 vCPU-minutes."]}}